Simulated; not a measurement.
{"formula": "WMo2O6", "space_group": "P4_2/mnm", "property": "lattice thermal conductivity", "of": {"temperature_K": 600}, "method": {"name": "the phonons' Boltzmann equation with three-phonon, four-phonon and isotope scattering but none by spins, and wave-like tunnelling between branches, on forces from r²SCAN+U", "program": "The DFT code, phono3py 4.13 and FourPhonon 1.3, with our own scripts for the force constants", "known_error": "In our test of r²SCAN near 300 K on 44 crystals that are bonded in three dimensions, it lay typically 13% above single crystals' measured values and 50% above polycrystals', and one in ten was off by a factor of 2. None of those was a metal or a magnet, or held hydrogen."}, "notes": ["W and Mo are ordered here on sites with like surroundings, over which a real sample may mix them at random. The conductivity is the ordered model's. Scattering by disorder is left out, so the disordered alloy's may be several times lower, above all where it mixes unlike masses.", "The conductivity is a mean over directions, for the perfect lattice as it is at 0 K, whether or not that survives to this temperature.", "The force constants were fitted to the forces in 66 randomly displaced supercells, with Born charges found by perturbation theory with PBEsol+U, on the crystal as relaxed in that, with a U of 4.38 eV on Mo and 6.2 eV on W.", "The forces are those of the antiferromagnetic state that was calculated, at 0 K. Heat that the spins carry is left out, and so is their scattering of phonons. That scattering would lower the lattice's part, above all where the spins are disordered. In our test at 300 K, MnF₂, MnO and MnTe, and NiO and Fe₂O₃ with a U, came out at 0.7 to 1.4 times their measured conductivities, but Cr₂O₃ at 3.4 times.", "The strongest bonds set the cubic forces' share, which says little of a loosely held atom.", "The carriers' medians are weighted by the heat that each mode carries, and that of the free path needn't be the product of the other two. These medians follow whichever modes still carry the heat, so more scattering can raise them.", "Branches are counted from the lowest at each wavevector.", "The phonons' mesh has 405 wavevectors, and a listed mode's share of the heat is that of all its equivalent wavevectors together. The modes nearest Γ also stand for the longer waves that the mesh misses, so their shares, and those of the lowest frequencies, depend on the mesh.", "Tunnelling between branches is in the conductivity, and is left out of the shares of the heat and of the medians.", "The grains' walls are taken to scatter every phonon. The values by axis within one grain have the bulk crystal's tunnelling.", "An element's sites are numbered in the order in which the structure lists them.", "The heat capacity and the diffusivity too are the vibrations' alone.", "Wavevectors q are in the reciprocal axes of the conventional cell.", "The values leave out spin–orbit coupling.", "The remaining notes are on the crystal's structure and ground state.", "The gap in r²SCAN+U may be too narrow, but a U on Mo or W can also open a gap in a crystal that is really a metal.", "r²SCAN+U can choose the wrong magnetic order, or give one to a crystal that really has none."], "caution": "The crystal's structure or ground state is in some doubt; see the notes after the results.", "values": {"conductivity_W_per_m_K": 12, "conductivity_by_axis_W_per_m_K": {"a": 12, "b": 12, "c": 11}, "isotopically_pure_conductivity_W_per_m_K": 12, "conductivity_in_100_nm_grains_W_per_m_K": 7.5, "conductivity_by_axis_within_one_100_nm_grain_W_per_m_K": {"a": 7.9, "b": 7.9, "c": 6.7}, "frequency_below_which_heat_is_carried_in_100_nm_grains_cm-1": {"50%": 93, "90%": 239}, "percent_of_heat_by_the_lowest_three_branches_in_100_nm_grains": 54, "lattice_thermal_diffusivity_mm2_per_s": 3.6, "isochoric_heat_capacity_MJ_per_m3_K": 3.21, "heat_carriers": {"median_free_path_nm": 49, "median_speed_km_per_s": 3.0, "median_lifetime_ps": 14, "percent_of_heat_capacity_that_carries_half_the_heat": 1.1}, "frequency_below_which_heat_is_carried_cm-1": {"50%": 71, "90%": 199}, "percent_of_heat_by_frequency_cm-1": {"0 to 50": 28, "50 to 100": 40, "100 to 150": 16, "150 to 200": 6, "200 to 250": 4, "250 to 300": 2, "over 300": 4}, "percent_of_heat_by_branch": {"1": 30, "2": 22, "3": 17, "4": 5, "5": 6, "6": 2, "7 to 54": 18}, "modes_that_carry_the_most_heat": [{"branch": 3, "at": "q = (1/9, 0, 1/5)", "equivalent_wavevectors": 8, "frequency_cm-1": 67, "speed_km_per_s": 6.4, "lifetime_ps": 18, "percent_of_heat": 4.1}, {"branch": 3, "at": "q = (1/9, 0, 0)", "equivalent_wavevectors": 4, "frequency_cm-1": 46, "speed_km_per_s": 5.8, "lifetime_ps": 33, "percent_of_heat": 3.7}, {"branch": 1, "at": "q = (1/9, 0, 0)", "equivalent_wavevectors": 4, "frequency_cm-1": 24, "speed_km_per_s": 3.0, "lifetime_ps": 120, "percent_of_heat": 3.6}, {"branch": 1, "at": "q = (1/9, 0, 1/5)", "equivalent_wavevectors": 8, "frequency_cm-1": 33, "speed_km_per_s": 3.0, "lifetime_ps": 62, "percent_of_heat": 3.0}, {"branch": 2, "at": "q = (2/9, 1/9, 0)", "equivalent_wavevectors": 8, "frequency_cm-1": 54, "speed_km_per_s": 5.9, "lifetime_ps": 19, "percent_of_heat": 2.8}, {"branch": 3, "at": "q = (0, 0, 1/5)", "equivalent_wavevectors": 2, "frequency_cm-1": 51, "speed_km_per_s": 7.0, "lifetime_ps": 32, "percent_of_heat": 2.3}, {"branch": 2, "at": "q = (1/9, 0, 1/5)", "equivalent_wavevectors": 8, "frequency_cm-1": 46, "speed_km_per_s": 4.6, "lifetime_ps": 19, "percent_of_heat": 2.2}, {"branch": 1, "at": "q = (1/9, 1/9, 1/5)", "equivalent_wavevectors": 8, "frequency_cm-1": 31, "speed_km_per_s": 2.7, "lifetime_ps": 60, "percent_of_heat": 2.2}], "heat_capacity_weighted_anharmonic_linewidth_percent_of_frequency": 2.1, "cubic_forces_at_classical_thermal_displacements_percent_of_harmonic": 21, "four_phonon_percent_of_heat_carrying_phonons_scattering": 7, "tunnelling_percent_of_conductivity": 5}, "structure": {"cell": {"a": 4.776, "c": 9.368}, "sites": [["W", "2a", 0, 0, 0], ["Mo", "4e", 0, 0, 0.3359], ["O", "4f", 0.2873, 0.2873, 0], ["O", "8j", 0.3106, 0.3106, 0.3477]], "relaxed_in": "r²SCAN+U (U = 3 eV on W and 2.7 eV on Mo)", "starting_structure": "a calculated one from the Alexandria database"}, "ground_state": {"method": "r²SCAN+U", "program": "dft", "energy_above_hull_meV_per_atom": 0, "magnetic_order": "antiferromagnetic"}, "notes_on_the_results": {"notes": ["The conductivity would be 7% higher without four-phonon scattering, and 1% higher in the relaxation-time approximation.", "Our own correction for the longest sound waves, which phono3py's mesh samples poorly, gives 12% of the conductivity.", "Tunnelling isn't calculated again for the mean values without four-phonon scattering, with one isotope of each element and in grains, but is held at 0.57 W/(m K).", "By the fitted force constants, the lowest optical mode at Γ is 84 cm⁻¹, moving the atoms mostly perpendicular to c, with 64% of its kinetic energy on W, 24% on Mo and 12% on O; and the lowest mode of the waves that double the cell, at Z, is 51 cm⁻¹, moving the atoms mostly perpendicular to c, with 41% of its kinetic energy on W, 39% on Mo and 20% on O (14% on O2).", "A separate calculation of its harmonic spectrum, by frozen waves, found no imaginary mode at its own wavevectors.", "The remaining notes are on the crystal's structure and ground state.", "A U works against bonds between atoms of Mo or W, and favours moments in their place: in our tests with r²SCAN, it removed the pairs of MoO₂'s measured structure, and took the real La₂Mo₂O₇ from 9 to 67 meV per atom above the hull. Here such atoms have moments and lie near enough to bond, so those moments, the structure and any gap may be false, and the crystal may seem more stable than it is."]}, "run_times": {"this_property": ["Drawing of randomly displaced supercells: 2 s on 4 vCPUs (AMD EPYC).", "r²SCAN+U single point, 70 runs (spin-polarised): from 22 s (54 atoms, 12 k-points) to 3.0 min (90 atoms, 3×3×3 k-mesh) on 16 vCPUs, summing to 57 min.", "PBEsol+U single point, 2 runs (18 atoms, spin-polarised): 19 s (75 k-points) and 40 s (192 k-points) on 4 vCPUs (AMD EPYC).", "PBEsol+U relaxation (18 atoms, 75 k-points, spin-polarised, 6 steps): 10 s on 16 vCPUs (AMD EPYC).", "PBEsol+U single point with band energies (18 atoms, 192 k-points, bands at 46 k-points, spin-polarised): 20 s on 16 vCPUs (AMD EPYC).", "PBEsol+U single point with band energies, 4 runs (18 atoms, 192 k-points, spin-polarised): from 40 s (bands at 7 k-points) to 56 s (bands at 21 k-points) on 4 vCPUs (AMD EPYC), summing to 3.0 min.", "PBEsol+U DFPT permittivity and Born charges with their ground state (18 atoms, 64 k-points, 240-point k-mesh for the field's response in a reduced basis, spin-polarised): 3.8 min on 16 vCPUs (AMD EPYC).", "phono3py and FourPhonon, phonon Boltzmann transport with three-phonon scattering and randomly sampled four-phonon processes, after a fit of force constants to given forces (18 atoms, 405 three-phonon q-points): 2.3 min on 16 vCPUs (AMD EPYC).", "Together these used 17 vCPU-hours."]}}